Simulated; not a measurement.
{"formula": "UFe2B6", "space_group": "Immm", "property": "magnetic ground state among collinear orders", "method": {"name": "r²SCAN", "program": "dft", "known_error": "On compounds of Ce, Yb and the actinides in our tests, it told rightly whether a magnet has a net moment or is an antiferromagnet in 29 of 41, and gave moments to 30 of 43 that have no magnetic order."}, "notes": ["The moments are spins alone, and a site's is that within a sphere whose radius is about 0.4 of its atom's shortest bond.", "The values with spin–orbit coupling rest on a further run, with no atom moved and the spins started along c. All the others leave it out.", "A partly filled 5f shell has several states in r²SCAN, and a calculation can end in one that is up to 0.1 eV per atom above the lowest, with another gap and another ranking of the magnetic orders. In our tests, r²SCAN's volumes for metals with moments on uranium ran from 4% too small to 7% too large.", "The moments on uranium are the spins alone, without the orbital moment, which opposes the spin and is usually as large or larger. The real moments on uranium, and their order, may be quite different, and in many such metals they vanish.", "DFT can miss strong correlation in the 5f bands of uranium, so the real states at the Fermi level may be quite different.", "r²SCAN can give a metal moments that are too large, or that the real one lacks, and can choose the wrong order."], "caution": "Some of these results are doubtful; see the notes after them.", "structure": {"cell": {"a": 3.07, "b": 6.266, "c": 8.272}, "sites": [["U", "2a", 0, 0, 0], ["Fe", "4j", 0.5, 0, 0.3453], ["B", "4h", 0, 0.1442, 0.5], ["B", "8l", 0, 0.2413, 0.3057]], "relaxed_in": "r²SCAN", "starting_structure": "a calculated one from the Materials Project"}, "values": {"magnetic_order": "antiferromagnetic", "kind_of_order_is_decided_in_this_method": false, "net_moment_μB_per_formula_unit": 0.0, "site_moments_μB": {"U": [1.81, -1.81], "Fe": [1.45, -1.45]}, "with_spin_orbit": {"sizes_of_spin_moments_μB": {"U": 1.59, "Fe": 1.48}}, "without_it_on_the_same_k_points": {"sizes_of_spin_moments_μB": {"U": 1.81, "Fe": 1.45}}, "list_of_orders": [{"order": "the ground state's order (spins opposed in none of the Fe–Fe pairs at 2.56 Å, none of the U–U pairs at 3.07 Å, none of the Fe–U pairs at 3.24 Å and all at 3.38 Å)", "energy_meV_per_magnetic_atom": -4.4}, {"order": "parallel spins", "energy_meV_per_magnetic_atom": 0}, {"order": "Fe opposed to U (spins opposed in none of the Fe–Fe pairs at 2.56 Å, none of the U–U pairs at 3.07 Å, all of the Fe–U pairs at 3.24 Å and all at 3.38 Å)", "energy_meV_per_magnetic_atom": 10.2}, {"order": "spins opposed in all of the Fe–Fe pairs at 2.56 Å, none of the U–U pairs at 3.07 Å, none of the Fe–U pairs at 3.24 Å and half at 3.38 Å", "energy_meV_per_magnetic_atom": 20}]}, "ground_state": {"method": "r²SCAN", "program": "dft", "energy_above_hull_meV_per_atom": 0}, "notes_on_the_results": {"notes": ["By their coarse meshes of k-points, the list's energies can be several meV off.", "The magnetic order is undecided, since the lowest states are too close to rank with confidence. One of them has a net moment of 4.8 μB per formula unit, and the values are for another. Spins are parallel out to 3.24 Å, and opposed in all of the Fe–U pairs at 3.38 Å and in all of the Fe–Fe pairs at 3.83 Å. The spins form alternating (010) layers, 3.1 Å apart.", "This is the lowest state found from 25 collinear starts. The list's distances and energies, per U or Fe atom, are from rougher runs with fewer k-points, on one structure close to the final one. With the two compared states relaxed and with the full k-points, this state lies 1.2 meV per U or Fe atom below parallel spins. The list leaves out further states, from +51 up."]}}